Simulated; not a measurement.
{"material": "amorphous Mg₀.₈Si₀.₂O₁.₂ on 4H-SiC", "family": "amorphous insulators on GaN and silicon carbide", "design": {"channel": "4H-SiC", "host": "Mg", "guest": "Si", "share": 0.2, "nitrogen": 0}, "what": "one periodic stack of amorphous Mg₀.₈Si₀.₂O₁.₂ and 4H-SiC(0001), with two interfaces", "formula": "Mg44C120H24O78Si131", "method": "Quenched from the melt with the learned potential PET-MAD, and partly relaxed in r²SCAN with the channel's inner planes held. The barriers use this stack's line-up, HSE06 edges for the channel, and dielectric-dependent PBE0 edges for the vibrating glass. The channel is two mirrored halves, whose backs are capped with hydrogen and face each other across a gap.", "check_against_measurements": {"summary": "Barriers for holes were compared with 18 photoemission values from three groups, mostly of simple oxides on GaN. A change of insulator within one group's values was 0.63 eV off, against 1.03 eV for predicting no change, but among the metal oxides alone it was hardly better than predicting no change. Barriers for electrons failed the same check (1.6 eV off, no better than no change), and oxynitrides, the interface's own dipole and the other properties are unchecked.", "properties": {"barrier for holes": {"bar": "missed, with an error in a change of 0.63 eV, where 0.5 was allowed and predicting no change gives 1.03", "least_change_taken_as_resolved": "0.65 eV"}}, "failed": {"barrier for electrons": "an error in a change of 1.63 eV, against a bar of 0.50 and 1.60 for predicting no change"}}, "known_limit": "Against 12 measured cases on GaN and SiC, ten of this method's conduction edges were within about 0.8 eV, as often high as low. MgO's was about 3 eV too low, and that of an oxide of Al and Ti 1.5 eV too high. So a change in the barrier for electrons between insulators was no better than predicting none.", "caveats": ["By our own rule, a cell is partly crystallised if its cations' strongest Bragg peak is over half a perfect crystal's. Glassy ones have 0.15 to 0.4 of it, and some lie between.", "The hybrid's gaps of these glasses can miss those of real films by about 2 eV either way. Silica's is 9.9 eV against a measured 8.9 (Afanas'ev and Stesmans, 2000), and MgO's barriers on GaN are 2.3 eV for holes and 0.1 for electrons, against a measured 1.2 and 2.8 (Supardan and colleagues, 2019)."], "why_null": "On GaN, this method put the conduction edge about 3 eV too low for MgO, and 1.5 eV too high for an oxide of Al and Ti, so it gives no barrier for electrons for insulators like those.", "quench_ps": 13.8, "partly_crystallised": false, "strongest_bragg_peak_of_the_cations": 0.203, "barriers_ev": {"electrons": null, "holes": 3.405}, "r2scan_gap_at_one_k_point_ev": 1.933, "largest_force_left_ev_angstrom": 0.096, "structure_from_learned_potential": {"lattice_angstrom": [[9.228, 5.328, 0.0], [-9.228, 5.328, 0.0], [0.0, 0.0, 46.073]], "sites_fractional": [["Si", 0.9978, 0.5016, 0.5961], ["Si", 0.1632, 0.8361, 0.5959], ["Si", 0.9963, 0.0013, 0.5963], ["Si", 0.1644, 0.3377, 0.5954], ["Si", 0.3278, 0.6701, 0.5963], ["Si", 0.3321, 0.17, 0.5866], ["Si", 0.4973, 0.5054, 0.5952], ["Si", 0.6679, 0.8398, 0.5969], ["Si", 0.4982, 0.0023, 0.595], ["Si", 0.6676, 0.3355, 0.5947], ["Si", 0.8327, 0.6692, 0.5957], ["Si", 0.8345, 0.1725, 0.594], ["C", 0.1644, 0.6714, 0.5815], ["C", 0.3308, 0.0014, 0.581], ["C", 0.164, 0.1688, 0.5816], ["C", 0.3312, 0.5033, 0.5817], ["C", 0.499, 0.8353, 0.5825], ["C", 0.4999, 0.3379, 0.5812], ["C", 0.6652, 0.6708, 0.5822], ["C", 0.8329, 0.0027, 0.5815], ["C", 0.6647, 0.1682, 0.5808], ["C", 0.8315, 0.5021, 0.5812], ["C", 0.9987, 0.8369, 0.5818], ["C", 0.0009, 0.3371, 0.5806], ["Si", 0.1659, 0.6671, 0.5407], ["Si", 0.3327, 0.999, 0.5394], ["Si", 0.1651, 0.1668, 0.5396], ["Si", 0.3327, 0.5012, 0.5406], ["Si", 0.5003, 0.8334, 0.5409], ["Si", 0.5009, 0.335, 0.5394], ["Si", 0.6664, 0.6681, 0.5408], ["Si", 0.8327, 0.9996, 0.5406], ["Si", 0.6669, 0.167, 0.5402], ["Si", 0.8336, 0.5005, 0.5405], ["Si", 0.9992, 0.8332, 0.5407], ["Si", 0.0004, 0.3347, 0.5403], ["C", 0.1667, 0.5, 0.5266], ["C", 0.3333, 0.8333, 0.5266], ["C", 0.1667, 1.0, 0.5266], ["C", 0.3333, 0.3333, 0.5266], ["C", 0.5, 0.6667, 0.5266], ["C", 0.5, 0.1667, 0.5266], ["C", 0.6667, 0.5, 0.5266], ["C", 0.8333, 0.8333, 0.5266], ["C", 0.6667, 1.0, 0.5266], ["C", 0.8333, 0.3333, 0.5266], ["C", 0.0, 0.6667, 0.5266], ["C", 0.0, 0.1667, 0.5266], ["Si", 0.1667, 0.5, 0.4855], ["Si", 0.3333, 0.8333, 0.4855], ["Si", 0.1667, 1.0, 0.4855], ["Si", 0.3333, 0.3333, 0.4855], ["Si", 0.5, 0.6667, 0.4855], ["Si", 0.5, 0.1667, 0.4855], ["Si", 0.6667, 0.5, 0.4855], ["Si", 0.8333, 0.8333, 0.4855], ["Si", 0.6667, 1.0, 0.4855], ["Si", 0.8333, 0.3333, 0.4855], ["Si", 0.0, 0.6667, 0.4855], ["Si", 0.0, 0.1667, 0.4855], ["C", 0.1667, 0.6667, 0.4718], ["C", 0.3333, 0.0, 0.4718], ["C", 0.1667, 0.1667, 0.4718], ["C", 0.3333, 0.5, 0.4718], ["C", 0.5, 0.8333, 0.4718], ["C", 0.5, 0.3333, 0.4718], ["C", 0.6667, 0.6667, 0.4718], ["C", 0.8333, 0.0, 0.4718], ["C", 0.6667, 0.1667, 0.4718], ["C", 0.8333, 0.5, 0.4718], ["C", 0.0, 0.8333, 0.4718], ["C", 0.0, 0.3333, 0.4718], ["Si", 0.1667, 0.6667, 0.4308], ["Si", 0.3333, 0.0, 0.4308], ["Si", 0.1667, 0.1667, 0.4308], ["Si", 0.3333, 0.5, 0.4308], ["Si", 0.5, 0.8333, 0.4308], ["Si", 0.5, 0.3333, 0.4308], ["Si", 0.6667, 0.6667, 0.4308], ["Si", 0.8333, 0.0, 0.4308], ["Si", 0.6667, 0.1667, 0.4308], ["Si", 0.8333, 0.5, 0.4308], ["Si", 0.0, 0.8333, 0.4308], ["Si", 0.0, 0.3333, 0.4308], ["C", 1.0, 0.5, 0.4173], ["C", 0.1667, 0.8333, 0.4173], ["C", 0.0, 0.0, 0.4173], ["C", 0.1667, 0.3333, 0.4173], ["C", 0.3333, 0.6667, 0.4173], ["C", 0.3333, 0.1667, 0.4173], ["C", 0.5, 0.5, 0.4173], ["C", 0.6667, 0.8333, 0.4173], ["C", 0.5, 1.0, 0.4173], ["C", 0.6667, 0.3333, 0.4173], ["C", 0.8333, 0.6667, 0.4173], ["C", 0.8333, 0.1667, 0.4173], ["Si", 1.0, 0.5, 0.3762], ["Si", 0.1667, 0.8333, 0.3762], ["Si", 0.0, 0.0, 0.3762], ["Si", 0.1667, 0.3333, 0.3762], ["Si", 0.3333, 0.6667, 0.3762], ["Si", 0.3333, 0.1667, 0.3762], ["Si", 0.5, 0.5, 0.3762], ["Si", 0.6667, 0.8333, 0.3762], ["Si", 0.5, 1.0, 0.3762], ["Si", 0.6667, 0.3333, 0.3762], ["Si", 0.8333, 0.6667, 0.3762], ["Si", 0.8333, 0.1667, 0.3762], ["C", 0.1667, 0.6667, 0.3625], ["C", 0.3333, 0.0, 0.3625], ["C", 0.1667, 0.1667, 0.3625], ["C", 0.3333, 0.5, 0.3625], ["C", 0.5, 0.8333, 0.3625], ["C", 0.5, 0.3333, 0.3625], ["C", 0.6667, 0.6667, 0.3625], ["C", 0.8333, 0.0, 0.3625], ["C", 0.6667, 0.1667, 0.3625], ["C", 0.8333, 0.5, 0.3625], ["C", 0.0, 0.8333, 0.3625], ["C", 0.0, 0.3333, 0.3625], ["H", 0.1667, 0.6667, 0.3393], ["H", 0.3333, 0.0, 0.3393], ["H", 0.1667, 0.1667, 0.3393], ["H", 0.3333, 0.5, 0.3393], ["H", 0.5, 0.8333, 0.3393], ["H", 0.5, 0.3333, 0.3393], ["H", 0.6667, 0.6667, 0.3393], ["H", 0.8333, 0.0, 0.3393], ["H", 0.6667, 0.1667, 0.3393], ["H", 0.8333, 0.5, 0.3393], ["H", 0.0, 0.8333, 0.3393], ["H", 0.0, 0.3333, 0.3393], ["Si", 0.9986, 0.5002, 0.0019], ["Si", 0.1686, 0.8418, 0.0004], ["Si", 0.9943, 0.0024, 0.9979], ["Si", 0.1684, 0.3364, 0.9997], ["Si", 0.3331, 0.6691, 0.0005], ["Si", 0.3359, 0.1693, 0.9993], ["Si", 0.5005, 0.4992, 0.9993], ["Si", 0.6692, 0.8416, 0.9996], ["Si", 0.5008, 0.0024, 0.9992], ["Si", 0.6716, 0.3378, 0.0009], ["Si", 0.8362, 0.6643, 0.9999], ["Si", 0.832, 0.1712, 0.9984], ["C", 0.1663, 0.6703, 0.0136], ["C", 0.3357, 0.0046, 0.0138], ["C", 0.1662, 0.1666, 0.0125], ["C", 0.3355, 0.5026, 0.0135], ["C", 0.5006, 0.8354, 0.0134], ["C", 0.5016, 0.3349, 0.0133], ["C", 0.6691, 0.6696, 0.0119], ["C", 0.8333, 0.0047, 0.0135], ["C", 0.6661, 0.169, 0.0135], ["C", 0.835, 0.5022, 0.0152], ["C", 0.9978, 0.836, 0.0124], ["C", 0.0013, 0.3352, 0.0135], ["Si", 0.1667, 0.6674, 0.0547], ["Si", 0.3341, 0.0012, 0.0546], ["Si", 0.1663, 0.1662, 0.054], ["Si", 0.3338, 0.5004, 0.0545], ["Si", 0.5004, 0.8339, 0.0545], ["Si", 0.4999, 0.3332, 0.0545], ["Si", 0.6672, 0.6674, 0.054], ["Si", 0.8335, 0.001, 0.0543], ["Si", 0.6664, 0.1667, 0.0544], ["Si", 0.8335, 0.5005, 0.0555], ["Si", 0.9993, 0.834, 0.0542], ["Si", 0.0, 0.3332, 0.0545], ["C", 0.1667, 0.5, 0.0682], ["C", 0.3333, 0.8333, 0.0682], ["C", 0.1667, 1.0, 0.0682], ["C", 0.3333, 0.3333, 0.0682], ["C", 0.5, 0.6667, 0.0682], ["C", 0.5, 0.1667, 0.0682], ["C", 0.6667, 0.5, 0.0682], ["C", 0.8333, 0.8333, 0.0682], ["C", 0.6667, 1.0, 0.0682], ["C", 0.8333, 0.3333, 0.0682], ["C", 0.0, 0.6667, 0.0682], ["C", 0.0, 0.1667, 0.0682], ["Si", 0.1667, 0.5, 0.1093], ["Si", 0.3333, 0.8333, 0.1093], ["Si", 0.1667, 1.0, 0.1093], ["Si", 0.3333, 0.3333, 0.1093], ["Si", 0.5, 0.6667, 0.1093], ["Si", 0.5, 0.1667, 0.1093], ["Si", 0.6667, 0.5, 0.1093], ["Si", 0.8333, 0.8333, 0.1093], ["Si", 0.6667, 1.0, 0.1093], ["Si", 0.8333, 0.3333, 0.1093], ["Si", 0.0, 0.6667, 0.1093], ["Si", 0.0, 0.1667, 0.1093], ["C", 0.1667, 0.6667, 0.123], ["C", 0.3333, 0.0, 0.123], ["C", 0.1667, 0.1667, 0.123], ["C", 0.3333, 0.5, 0.123], ["C", 0.5, 0.8333, 0.123], ["C", 0.5, 0.3333, 0.123], ["C", 0.6667, 0.6667, 0.123], ["C", 0.8333, 0.0, 0.123], ["C", 0.6667, 0.1667, 0.123], ["C", 0.8333, 0.5, 0.123], ["C", 0.0, 0.8333, 0.123], ["C", 0.0, 0.3333, 0.123], ["Si", 0.1667, 0.6667, 0.164], ["Si", 0.3333, 0.0, 0.164], ["Si", 0.1667, 0.1667, 0.164], ["Si", 0.3333, 0.5, 0.164], ["Si", 0.5, 0.8333, 0.164], ["Si", 0.5, 0.3333, 0.164], ["Si", 0.6667, 0.6667, 0.164], ["Si", 0.8333, 0.0, 0.164], ["Si", 0.6667, 0.1667, 0.164], ["Si", 0.8333, 0.5, 0.164], ["Si", 0.0, 0.8333, 0.164], ["Si", 0.0, 0.3333, 0.164], ["C", 1.0, 0.5, 0.1775], ["C", 0.1667, 0.8333, 0.1775], ["C", 0.0, 0.0, 0.1775], ["C", 0.1667, 0.3333, 0.1775], ["C", 0.3333, 0.6667, 0.1775], ["C", 0.3333, 0.1667, 0.1775], ["C", 0.5, 0.5, 0.1775], ["C", 0.6667, 0.8333, 0.1775], ["C", 0.5, 1.0, 0.1775], ["C", 0.6667, 0.3333, 0.1775], ["C", 0.8333, 0.6667, 0.1775], ["C", 0.8333, 0.1667, 0.1775], ["Si", 1.0, 0.5, 0.2186], ["Si", 0.1667, 0.8333, 0.2186], ["Si", 0.0, 0.0, 0.2186], ["Si", 0.1667, 0.3333, 0.2186], ["Si", 0.3333, 0.6667, 0.2186], ["Si", 0.3333, 0.1667, 0.2186], ["Si", 0.5, 0.5, 0.2186], ["Si", 0.6667, 0.8333, 0.2186], ["Si", 0.5, 1.0, 0.2186], ["Si", 0.6667, 0.3333, 0.2186], ["Si", 0.8333, 0.6667, 0.2186], ["Si", 0.8333, 0.1667, 0.2186], ["C", 0.1667, 0.6667, 0.2323], ["C", 0.3333, 0.0, 0.2323], ["C", 0.1667, 0.1667, 0.2323], ["C", 0.3333, 0.5, 0.2323], ["C", 0.5, 0.8333, 0.2323], ["C", 0.5, 0.3333, 0.2323], ["C", 0.6667, 0.6667, 0.2323], ["C", 0.8333, 0.0, 0.2323], ["C", 0.6667, 0.1667, 0.2323], ["C", 0.8333, 0.5, 0.2323], ["C", 0.0, 0.8333, 0.2323], ["C", 0.0, 0.3333, 0.2323], ["H", 0.1667, 0.6667, 0.2555], ["H", 0.3333, 0.0, 0.2555], ["H", 0.1667, 0.1667, 0.2555], ["H", 0.3333, 0.5, 0.2555], ["H", 0.5, 0.8333, 0.2555], ["H", 0.5, 0.3333, 0.2555], ["H", 0.6667, 0.6667, 0.2555], ["H", 0.8333, 0.0, 0.2555], ["H", 0.6667, 0.1667, 0.2555], ["H", 0.8333, 0.5, 0.2555], ["H", 0.0, 0.8333, 0.2555], ["H", 0.0, 0.3333, 0.2555], ["Mg", 0.4892, 0.4769, 0.8448], ["Mg", 0.833, 0.6878, 0.829], ["O", 0.564, 0.8199, 0.6853], ["O", 0.9169, 0.4341, 0.7792], ["O", 0.9848, 0.0111, 0.9622], ["O", 0.3479, 0.2707, 0.8459], ["O", 0.6767, 0.8546, 0.633], ["O", 0.2728, 0.7036, 0.791], ["O", 0.1731, 0.218, 0.9058], ["O", 0.9809, 0.7597, 0.8615], ["O", 0.842, 0.5922, 0.7429], ["O", 0.7525, 0.4138, 0.9163], ["O", 0.5978, 0.8112, 0.78], ["Si", 0.3939, 0.7341, 0.6961], ["Si", 0.092, 0.307, 0.8947], ["O", 0.6858, 0.5025, 0.8522], ["O", 0.6956, 0.365, 0.9656], ["Si", 0.8555, 0.5068, 0.9449], ["Mg", 0.0648, 0.4587, 0.8378], ["Mg", 0.3487, 0.2946, 0.7595], ["Mg", 0.4978, 0.8401, 0.9383], ["O", 0.6223, 0.4726, 0.6896], ["Mg", 0.558, 0.278, 0.7059], ["O", 0.8825, 0.4431, 0.842], ["Mg", 0.61, 0.8, 0.7365], ["O", 0.9913, 0.2733, 0.7489], ["O", 0.4891, 0.0105, 0.6298], ["Si", 0.9625, 0.3098, 0.7819], ["O", 0.9859, 0.506, 0.9657], ["O", 0.1676, 0.848, 0.6316], ["Mg", 0.1783, 0.2544, 0.8255], ["O", 0.4314, 0.1344, 0.9088], ["Mg", 0.6456, 0.1077, 0.8271], ["Si", 0.1942, 0.1354, 0.7039], ["Mg", 0.4732, 0.9924, 0.8875], ["Mg", 0.3267, 0.5026, 0.6483], ["Mg", 0.6642, 0.5006, 0.6484], ["O", 0.1859, 0.8484, 0.7516], ["O", 0.0938, 0.5616, 0.7298], ["Mg", 0.9936, 0.177, 0.6524], ["O", 0.5676, 0.3931, 0.7613], ["O", 0.1746, 0.8536, 0.9653], ["O", 0.4917, 0.6629, 0.9237], ["Mg", 0.5343, 0.3221, 0.9361], ["O", 0.3251, 0.4546, 0.7478], ["O", 0.7196, 0.7961, 0.831], ["O", 0.1652, 0.3306, 0.6309], ["Mg", 0.3199, 0.5046, 0.9418], ["O", 0.2637, 0.9366, 0.8359], ["O", 0.1796, 0.3403, 0.9645], ["Mg", 0.1647, 0.4275, 0.7227], ["O", 0.5067, 0.6347, 0.8686], ["O", 0.998, 0.0103, 0.6316], ["Si", 0.7201, 0.8904, 0.6672], ["O", 0.2859, 0.784, 0.6826], ["Mg", 0.6958, 0.0185, 0.7743], ["O", 0.4207, 0.7832, 0.7301], ["Mg", 0.6646, 0.1677, 0.6477], ["O", 0.6997, 0.2581, 0.7321], ["O", 0.9912, 0.6995, 0.6833], ["Mg", 0.1717, 0.6496, 0.8931], ["O", 0.3219, 0.6665, 0.9647], ["Mg", 0.0747, 0.6556, 0.7737], ["Mg", 0.1324, 0.978, 0.7676], ["Mg", 0.6742, 0.6807, 0.9482], ["O", 0.2432, 0.1553, 0.7911], ["O", 0.3131, 0.6605, 0.6314], ["O", 0.1147, 0.3763, 0.8014], ["Mg", 0.349, 0.9803, 0.6621], ["Si", 0.7111, 0.3649, 0.8452], ["O", 0.9978, 0.5013, 0.6306], ["Mg", 0.6399, 0.2599, 0.7737], ["O", 0.4614, 0.5689, 0.8096], ["O", 0.3399, 0.1711, 0.9628], ["O", 0.6745, 0.8508, 0.9635], ["O", 0.1101, 0.2268, 0.6933], ["Mg", 0.3755, 0.1394, 0.8202], ["O", 0.4942, 0.4999, 0.6308], ["Mg", 0.848, 0.6094, 0.8904], ["Si", 0.5462, 0.5935, 0.8994], ["Mg", 0.1193, 0.6647, 0.6533], ["O", 0.1786, 0.4759, 0.9066], ["O", 0.3176, 0.823, 0.9139], ["O", 0.1995, 0.0263, 0.6806], ["Mg", 0.3055, 0.5455, 0.7824], ["O", 0.4766, 0.4208, 0.904], ["Si", 0.1082, 0.7853, 0.8392], ["Mg", 0.3438, 0.2303, 0.8875], ["O", 0.8294, 0.1719, 0.7992], ["Mg", 0.9923, 0.8482, 0.6559], ["O", 0.9946, 0.6211, 0.9197], ["O", 0.5272, 0.0424, 0.7841], ["Mg", 0.1612, 0.6871, 0.9475], ["O", 0.7431, 0.0008, 0.7357], ["O", 0.4926, 0.9922, 0.964], ["O", 0.1705, 0.6725, 0.8497], ["Mg", 0.7501, 0.2234, 0.9045], ["O", 0.3391, 0.5593, 0.6912], ["O", 0.8258, 0.1758, 0.964], ["Mg", 0.8056, 0.6558, 0.7015], ["O", 0.3592, 0.253, 0.7163], ["O", 0.7199, 0.6458, 0.7891], ["O", 0.6082, 0.2757, 0.8166], ["Mg", 0.8891, 0.4338, 0.7357], ["Mg", 0.9391, 0.1032, 0.722], ["O", 0.0244, 0.7499, 0.8075], ["O", 0.8006, 0.0619, 0.6782], ["Mg", 0.461, 0.4832, 0.7121], ["Mg", 0.8228, 0.0392, 0.9377], ["O", 0.5044, 0.4951, 0.9636], ["Si", 0.6912, 0.5629, 0.7573], ["O", 0.658, 0.3327, 0.6299], ["O", 0.8307, 0.64, 0.9627], ["O", 0.1011, 0.3191, 0.8587], ["Mg", 0.1324, 0.7493, 0.7136], ["O", 0.6449, 0.9818, 0.9064], ["O", 0.6611, 0.2211, 0.8658], ["O", 0.8131, 0.823, 0.6804], ["O", 0.8315, 0.6725, 0.6308], ["O", 0.8363, 0.1809, 0.6289], ["Mg", 0.3386, 0.9969, 0.9414], ["Mg", 0.1623, 0.1681, 0.9468], ["Mg", 0.3576, 0.8078, 0.827], ["Si", 0.6187, 0.7127, 0.8034], ["O", 0.7215, 0.6789, 0.9059], ["O", 0.9269, 0.2138, 0.9061], ["O", 0.5399, 0.1176, 0.6829], ["O", 0.092, 0.0553, 0.7328], ["Mg", 0.3707, 0.8662, 0.7634], ["Mg", 0.6647, 0.0838, 0.7084], ["O", 0.6347, 0.6379, 0.7339], ["Mg", 0.6346, 0.85, 0.8687], ["O", 0.5291, 0.9288, 0.8484]]}, "structure_after_r2scan": {"lattice_angstrom": [[9.228, 5.328, 0.0], [-9.228, 5.328, 0.0], [0.0, 0.0, 46.073]], "sites_fractional": [["Si", 0.9976, 0.4978, 0.5962], ["Si", 0.1641, 0.8325, 0.5957], ["Si", 0.9973, 0.9974, 0.5962], ["Si", 0.1647, 0.334, 0.5953], ["Si", 0.3284, 0.6664, 0.5962], ["Si", 0.3325, 0.1671, 0.587], ["Si", 0.4986, 0.5022, 0.5951], ["Si", 0.669, 0.8366, 0.5968], ["Si", 0.4983, 0.9994, 0.5947], ["Si", 0.6675, 0.3325, 0.5944], ["Si", 0.8335, 0.666, 0.5955], ["Si", 0.8349, 0.1689, 0.5945], ["C", 0.1649, 0.6678, 0.5815], ["C", 0.3311, 0.9988, 0.5809], ["C", 0.1642, 0.1659, 0.5816], ["C", 0.3319, 0.5004, 0.5818], ["C", 0.4996, 0.8323, 0.5826], ["C", 0.5001, 0.3351, 0.581], ["C", 0.6663, 0.6685, 0.5822], ["C", 0.8335, 0.0002, 0.5817], ["C", 0.6656, 0.1657, 0.5809], ["C", 0.832, 0.4993, 0.5811], ["C", 0.9995, 0.8337, 0.5818], ["C", 0.0006, 0.3338, 0.5809], ["Si", 0.1658, 0.6664, 0.5408], ["Si", 0.3326, 0.9989, 0.5394], ["Si", 0.1653, 0.1663, 0.5396], ["Si", 0.3328, 0.5007, 0.5406], ["Si", 0.5005, 0.8328, 0.541], ["Si", 0.5007, 0.3343, 0.5394], ["Si", 0.6665, 0.6676, 0.5409], ["Si", 0.8329, 0.9992, 0.5407], ["Si", 0.6673, 0.1666, 0.5402], ["Si", 0.8337, 0.4999, 0.5405], ["Si", 0.9993, 0.8327, 0.5407], ["Si", 0.0003, 0.334, 0.5404], ["C", 0.1667, 0.5, 0.5266], ["C", 0.3333, 0.8333, 0.5266], ["C", 0.1667, 1.0, 0.5266], ["C", 0.3333, 0.3333, 0.5266], ["C", 0.5, 0.6667, 0.5266], ["C", 0.5, 0.1667, 0.5266], ["C", 0.6667, 0.5, 0.5266], ["C", 0.8333, 0.8333, 0.5266], ["C", 0.6667, 1.0, 0.5266], ["C", 0.8333, 0.3333, 0.5266], ["C", 0.0, 0.6667, 0.5266], ["C", 0.0, 0.1667, 0.5266], ["Si", 0.1667, 0.5, 0.4855], ["Si", 0.3333, 0.8333, 0.4855], ["Si", 0.1667, 1.0, 0.4855], ["Si", 0.3333, 0.3333, 0.4855], ["Si", 0.5, 0.6667, 0.4855], ["Si", 0.5, 0.1667, 0.4855], ["Si", 0.6667, 0.5, 0.4855], ["Si", 0.8333, 0.8333, 0.4855], ["Si", 0.6667, 1.0, 0.4855], ["Si", 0.8333, 0.3333, 0.4855], ["Si", 0.0, 0.6667, 0.4855], ["Si", 0.0, 0.1667, 0.4855], ["C", 0.1667, 0.6667, 0.4718], ["C", 0.3333, 0.0, 0.4718], ["C", 0.1667, 0.1667, 0.4718], ["C", 0.3333, 0.5, 0.4718], ["C", 0.5, 0.8333, 0.4718], ["C", 0.5, 0.3333, 0.4718], ["C", 0.6667, 0.6667, 0.4718], ["C", 0.8333, 0.0, 0.4718], ["C", 0.6667, 0.1667, 0.4718], ["C", 0.8333, 0.5, 0.4718], ["C", 0.0, 0.8333, 0.4718], ["C", 0.0, 0.3333, 0.4718], ["Si", 0.1667, 0.6667, 0.4308], ["Si", 0.3333, 0.0, 0.4308], ["Si", 0.1667, 0.1667, 0.4308], ["Si", 0.3333, 0.5, 0.4308], ["Si", 0.5, 0.8333, 0.4308], ["Si", 0.5, 0.3333, 0.4308], ["Si", 0.6667, 0.6667, 0.4308], ["Si", 0.8333, 0.0, 0.4308], ["Si", 0.6667, 0.1667, 0.4308], ["Si", 0.8333, 0.5, 0.4308], ["Si", 0.0, 0.8333, 0.4308], ["Si", 0.0, 0.3333, 0.4308], ["C", 1.0, 0.5, 0.4173], ["C", 0.1667, 0.8333, 0.4173], ["C", 0.0, 0.0, 0.4173], ["C", 0.1667, 0.3333, 0.4173], ["C", 0.3333, 0.6667, 0.4173], ["C", 0.3333, 0.1667, 0.4173], ["C", 0.5, 0.5, 0.4173], ["C", 0.6667, 0.8333, 0.4173], ["C", 0.5, 1.0, 0.4173], ["C", 0.6667, 0.3333, 0.4173], ["C", 0.8333, 0.6667, 0.4173], ["C", 0.8333, 0.1667, 0.4173], ["Si", 1.0, 0.5, 0.3762], ["Si", 0.1667, 0.8333, 0.3762], ["Si", 0.0, 0.0, 0.3762], ["Si", 0.1667, 0.3333, 0.3762], ["Si", 0.3333, 0.6667, 0.3762], ["Si", 0.3333, 0.1667, 0.3762], ["Si", 0.5, 0.5, 0.3762], ["Si", 0.6667, 0.8333, 0.3762], ["Si", 0.5, 1.0, 0.3762], ["Si", 0.6667, 0.3333, 0.3762], ["Si", 0.8333, 0.6667, 0.3762], ["Si", 0.8333, 0.1667, 0.3762], ["C", 0.1667, 0.6667, 0.3625], ["C", 0.3333, 0.0, 0.3625], ["C", 0.1667, 0.1667, 0.3625], ["C", 0.3333, 0.5, 0.3625], ["C", 0.5, 0.8333, 0.3625], ["C", 0.5, 0.3333, 0.3625], ["C", 0.6667, 0.6667, 0.3625], ["C", 0.8333, 0.0, 0.3625], ["C", 0.6667, 0.1667, 0.3625], ["C", 0.8333, 0.5, 0.3625], ["C", 0.0, 0.8333, 0.3625], ["C", 0.0, 0.3333, 0.3625], ["H", 0.1667, 0.6667, 0.3393], ["H", 0.3333, 0.0, 0.3393], ["H", 0.1667, 0.1667, 0.3393], ["H", 0.3333, 0.5, 0.3393], ["H", 0.5, 0.8333, 0.3393], ["H", 0.5, 0.3333, 0.3393], ["H", 0.6667, 0.6667, 0.3393], ["H", 0.8333, 0.0, 0.3393], ["H", 0.6667, 0.1667, 0.3393], ["H", 0.8333, 0.5, 0.3393], ["H", 0.0, 0.8333, 0.3393], ["H", 0.0, 0.3333, 0.3393], ["Si", 0.9981, 0.497, 0.0023], ["Si", 0.168, 0.8384, 0.0003], ["Si", 0.9941, 0.999, 0.9983], ["Si", 0.1675, 0.333, 0.9999], ["Si", 0.3324, 0.6655, 0.0006], ["Si", 0.3365, 0.166, 0.9995], ["Si", 0.4992, 0.4962, 0.9996], ["Si", 0.6687, 0.8372, 0.9998], ["Si", 0.5002, 0.9984, 0.9992], ["Si", 0.6709, 0.335, 0.0012], ["Si", 0.8359, 0.661, 0.9999], ["Si", 0.8306, 0.1677, 0.9983], ["C", 0.1659, 0.6675, 0.0136], ["C", 0.3353, 0.0012, 0.0138], ["C", 0.1664, 0.164, 0.0125], ["C", 0.3343, 0.4996, 0.0136], ["C", 0.5003, 0.8321, 0.0134], ["C", 0.5013, 0.3324, 0.0134], ["C", 0.6689, 0.6664, 0.0119], ["C", 0.8326, 0.0018, 0.0134], ["C", 0.6654, 0.1661, 0.0134], ["C", 0.8347, 0.4996, 0.0153], ["C", 0.9976, 0.833, 0.0124], ["C", 0.0003, 0.3319, 0.0134], ["Si", 0.1666, 0.6669, 0.0547], ["Si", 0.334, 0.0006, 0.0546], ["Si", 0.1664, 0.1657, 0.054], ["Si", 0.3336, 0.4999, 0.0545], ["Si", 0.5003, 0.8333, 0.0545], ["Si", 0.4998, 0.3326, 0.0545], ["Si", 0.6673, 0.6668, 0.054], ["Si", 0.8333, 0.0006, 0.0543], ["Si", 0.6661, 0.1661, 0.0543], ["Si", 0.8335, 0.5001, 0.0555], ["Si", 0.9991, 0.8333, 0.0541], ["Si", 0.9998, 0.3325, 0.0545], ["C", 0.1667, 0.5, 0.0682], ["C", 0.3333, 0.8333, 0.0682], ["C", 0.1667, 1.0, 0.0682], ["C", 0.3333, 0.3333, 0.0682], ["C", 0.5, 0.6667, 0.0682], ["C", 0.5, 0.1667, 0.0682], ["C", 0.6667, 0.5, 0.0682], ["C", 0.8333, 0.8333, 0.0682], ["C", 0.6667, 1.0, 0.0682], ["C", 0.8333, 0.3333, 0.0682], ["C", 0.0, 0.6667, 0.0682], ["C", 0.0, 0.1667, 0.0682], ["Si", 0.1667, 0.5, 0.1093], ["Si", 0.3333, 0.8333, 0.1093], ["Si", 0.1667, 1.0, 0.1093], ["Si", 0.3333, 0.3333, 0.1093], ["Si", 0.5, 0.6667, 0.1093], ["Si", 0.5, 0.1667, 0.1093], ["Si", 0.6667, 0.5, 0.1093], ["Si", 0.8333, 0.8333, 0.1093], ["Si", 0.6667, 1.0, 0.1093], ["Si", 0.8333, 0.3333, 0.1093], ["Si", 0.0, 0.6667, 0.1093], ["Si", 0.0, 0.1667, 0.1093], ["C", 0.1667, 0.6667, 0.123], ["C", 0.3333, 0.0, 0.123], ["C", 0.1667, 0.1667, 0.123], ["C", 0.3333, 0.5, 0.123], ["C", 0.5, 0.8333, 0.123], ["C", 0.5, 0.3333, 0.123], ["C", 0.6667, 0.6667, 0.123], ["C", 0.8333, 0.0, 0.123], ["C", 0.6667, 0.1667, 0.123], ["C", 0.8333, 0.5, 0.123], ["C", 0.0, 0.8333, 0.123], ["C", 0.0, 0.3333, 0.123], ["Si", 0.1667, 0.6667, 0.164], ["Si", 0.3333, 0.0, 0.164], ["Si", 0.1667, 0.1667, 0.164], ["Si", 0.3333, 0.5, 0.164], ["Si", 0.5, 0.8333, 0.164], ["Si", 0.5, 0.3333, 0.164], ["Si", 0.6667, 0.6667, 0.164], ["Si", 0.8333, 0.0, 0.164], ["Si", 0.6667, 0.1667, 0.164], ["Si", 0.8333, 0.5, 0.164], ["Si", 0.0, 0.8333, 0.164], ["Si", 0.0, 0.3333, 0.164], ["C", 1.0, 0.5, 0.1775], ["C", 0.1667, 0.8333, 0.1775], ["C", 0.0, 0.0, 0.1775], ["C", 0.1667, 0.3333, 0.1775], ["C", 0.3333, 0.6667, 0.1775], ["C", 0.3333, 0.1667, 0.1775], ["C", 0.5, 0.5, 0.1775], ["C", 0.6667, 0.8333, 0.1775], ["C", 0.5, 1.0, 0.1775], ["C", 0.6667, 0.3333, 0.1775], ["C", 0.8333, 0.6667, 0.1775], ["C", 0.8333, 0.1667, 0.1775], ["Si", 1.0, 0.5, 0.2186], ["Si", 0.1667, 0.8333, 0.2186], ["Si", 0.0, 0.0, 0.2186], ["Si", 0.1667, 0.3333, 0.2186], ["Si", 0.3333, 0.6667, 0.2186], ["Si", 0.3333, 0.1667, 0.2186], ["Si", 0.5, 0.5, 0.2186], ["Si", 0.6667, 0.8333, 0.2186], ["Si", 0.5, 1.0, 0.2186], ["Si", 0.6667, 0.3333, 0.2186], ["Si", 0.8333, 0.6667, 0.2186], ["Si", 0.8333, 0.1667, 0.2186], ["C", 0.1667, 0.6667, 0.2323], ["C", 0.3333, 0.0, 0.2323], ["C", 0.1667, 0.1667, 0.2323], ["C", 0.3333, 0.5, 0.2323], ["C", 0.5, 0.8333, 0.2323], ["C", 0.5, 0.3333, 0.2323], ["C", 0.6667, 0.6667, 0.2323], ["C", 0.8333, 0.0, 0.2323], ["C", 0.6667, 0.1667, 0.2323], ["C", 0.8333, 0.5, 0.2323], ["C", 0.0, 0.8333, 0.2323], ["C", 0.0, 0.3333, 0.2323], ["H", 0.1667, 0.6667, 0.2555], ["H", 0.3333, 0.0, 0.2555], ["H", 0.1667, 0.1667, 0.2555], ["H", 0.3333, 0.5, 0.2555], ["H", 0.5, 0.8333, 0.2555], ["H", 0.5, 0.3333, 0.2555], ["H", 0.6667, 0.6667, 0.2555], ["H", 0.8333, 0.0, 0.2555], ["H", 0.6667, 0.1667, 0.2555], ["H", 0.8333, 0.5, 0.2555], ["H", 0.0, 0.8333, 0.2555], ["H", 0.0, 0.3333, 0.2555], ["Mg", 0.4967, 0.4573, 0.8448], ["Mg", 0.8421, 0.6644, 0.8288], ["O", 0.5732, 0.8197, 0.6855], ["O", 0.925, 0.4121, 0.7789], ["O", 0.9854, 0.0064, 0.9626], ["O", 0.3542, 0.2511, 0.8458], ["O", 0.6798, 0.8484, 0.6331], ["O", 0.2809, 0.6835, 0.7915], ["O", 0.1781, 0.2037, 0.9062], ["O", 0.9891, 0.7435, 0.8615], ["O", 0.854, 0.5741, 0.7429], ["O", 0.7549, 0.4029, 0.9167], ["O", 0.609, 0.7937, 0.7807], ["Si", 0.4036, 0.7237, 0.6963], ["Si", 0.0959, 0.2906, 0.8946], ["O", 0.6931, 0.4828, 0.8528], ["O", 0.6953, 0.3612, 0.9658], ["Si", 0.8555, 0.4997, 0.9453], ["Mg", 0.0732, 0.441, 0.8375], ["Mg", 0.3622, 0.2824, 0.7599], ["Mg", 0.4986, 0.8312, 0.9389], ["O", 0.6309, 0.4568, 0.6897], ["Mg", 0.5686, 0.2634, 0.7061], ["O", 0.8911, 0.4266, 0.8413], ["Mg", 0.6181, 0.7814, 0.7371], ["O", 0.0019, 0.2529, 0.7487], ["O", 0.4893, 0.0062, 0.6294], ["Si", 0.9731, 0.2894, 0.7815], ["O", 0.9861, 0.5013, 0.9661], ["O", 0.1699, 0.8401, 0.6314], ["Mg", 0.1853, 0.2353, 0.8255], ["O", 0.4377, 0.1224, 0.9088], ["Mg", 0.6554, 0.089, 0.8274], ["Si", 0.204, 0.1238, 0.7035], ["Mg", 0.48, 0.9789, 0.8879], ["Mg", 0.3298, 0.4961, 0.6478], ["Mg", 0.667, 0.4961, 0.6483], ["O", 0.1924, 0.827, 0.7518], ["O", 0.101, 0.5395, 0.7283], ["Mg", 0.9983, 0.1686, 0.6519], ["O", 0.5804, 0.3769, 0.7618], ["O", 0.1737, 0.8479, 0.9651], ["O", 0.4906, 0.6525, 0.9227], ["Mg", 0.5359, 0.3081, 0.9359], ["O", 0.3367, 0.4397, 0.7472], ["O", 0.7274, 0.773, 0.8318], ["O", 0.1663, 0.3258, 0.6308], ["Mg", 0.3206, 0.4972, 0.9424], ["O", 0.2716, 0.9182, 0.836], ["O", 0.1788, 0.3341, 0.9647], ["Mg", 0.1745, 0.4073, 0.7221], ["O", 0.5033, 0.6141, 0.8677], ["O", 0.9998, 0.0021, 0.6316], ["Si", 0.7279, 0.8798, 0.667], ["O", 0.2943, 0.7733, 0.6834], ["Mg", 0.7036, 0.0005, 0.7742], ["O", 0.4289, 0.7644, 0.7307], ["Mg", 0.6634, 0.1637, 0.6468], ["O", 0.7085, 0.2387, 0.7321], ["O", 0.9999, 0.6901, 0.6832], ["Mg", 0.1732, 0.635, 0.8935], ["O", 0.3222, 0.6607, 0.9648], ["Mg", 0.0814, 0.6356, 0.7741], ["Mg", 0.143, 0.9628, 0.7659], ["Mg", 0.6723, 0.672, 0.9479], ["O", 0.2531, 0.1373, 0.7904], ["O", 0.3131, 0.6539, 0.6314], ["O", 0.1252, 0.3583, 0.8011], ["Mg", 0.354, 0.9689, 0.6619], ["Si", 0.7202, 0.3463, 0.8456], ["O", 0.9974, 0.4954, 0.6307], ["Mg", 0.6536, 0.2439, 0.774], ["O", 0.4728, 0.5471, 0.809], ["O", 0.3421, 0.1655, 0.9629], ["O", 0.6733, 0.8421, 0.9636], ["O", 0.1252, 0.221, 0.6939], ["Mg", 0.3833, 0.1207, 0.8199], ["O", 0.497, 0.4957, 0.6307], ["Mg", 0.8477, 0.5967, 0.8904], ["Si", 0.5433, 0.5785, 0.899], ["Mg", 0.1286, 0.658, 0.6526], ["O", 0.1802, 0.4602, 0.9062], ["O", 0.3179, 0.8113, 0.9141], ["O", 0.21, 0.0207, 0.6791], ["Mg", 0.3169, 0.5289, 0.782], ["O", 0.4789, 0.4074, 0.9042], ["Si", 0.1164, 0.7669, 0.8392], ["Mg", 0.3473, 0.2151, 0.8876], ["O", 0.8409, 0.1513, 0.7992], ["Mg", 0.9969, 0.837, 0.6551], ["O", 0.9947, 0.6118, 0.9198], ["O", 0.5359, 0.0242, 0.7842], ["Mg", 0.1614, 0.682, 0.9475], ["O", 0.7508, 0.9819, 0.7357], ["O", 0.4917, 0.9853, 0.9641], ["O", 0.178, 0.6547, 0.85], ["Mg", 0.7549, 0.209, 0.9063], ["O", 0.3544, 0.5514, 0.6905], ["O", 0.8226, 0.1693, 0.9637], ["Mg", 0.814, 0.6403, 0.7013], ["O", 0.3683, 0.2352, 0.717], ["O", 0.7339, 0.6308, 0.7889], ["O", 0.6167, 0.2559, 0.8171], ["Mg", 0.8983, 0.4128, 0.7354], ["Mg", 0.945, 0.0855, 0.7206], ["O", 0.0322, 0.7276, 0.8078], ["O", 0.819, 0.0498, 0.6791], ["Mg", 0.4708, 0.4682, 0.7117], ["Mg", 0.8254, 0.0289, 0.9389], ["O", 0.5013, 0.492, 0.964], ["Si", 0.7036, 0.5459, 0.7573], ["O", 0.657, 0.3282, 0.6297], ["O", 0.8303, 0.6342, 0.9626], ["O", 0.1061, 0.2991, 0.8586], ["Mg", 0.1367, 0.7277, 0.7137], ["O", 0.6482, 0.97, 0.9075], ["O", 0.6722, 0.205, 0.8665], ["O", 0.8118, 0.8023, 0.68], ["O", 0.8338, 0.6666, 0.6305], ["O", 0.8358, 0.1733, 0.6296], ["Mg", 0.3386, 0.9878, 0.9413], ["Mg", 0.164, 0.1621, 0.9475], ["Mg", 0.3657, 0.7874, 0.8276], ["Si", 0.6295, 0.6928, 0.8036], ["O", 0.7198, 0.6689, 0.9048], ["O", 0.9313, 0.1972, 0.9062], ["O", 0.5485, 0.1038, 0.683], ["O", 0.0962, 0.0337, 0.7312], ["Mg", 0.3772, 0.8465, 0.7639], ["Mg", 0.6718, 0.0644, 0.7078], ["O", 0.6465, 0.6217, 0.7341], ["Mg", 0.6413, 0.8307, 0.8692], ["O", 0.5373, 0.9114, 0.849]]}, "definitions": "The barrier for holes is the channel's valence edge less the insulator's, and that for electrons is the insulator's conduction edge less the channel's. By our own rule, the glass's valence edge passes over one filled level for every 20 anions, which in oxides usually puts it 0.2 to 0.7 eV under the highest, and with nitrogen can put it further. Its conduction edge passes over up to as many empty levels that are spread over fewer than ten atoms.", "run_times": ["r²SCAN and HSE06 on the channel's crystal (8 atoms): 8 s on 16 vCPUs (Intel Xeon).", "melt, quench and vibrations of the glass with PET-MAD, 6 runs (132 atoms): 2,830 to 3,625 s each on 4 vCPUs (AMD EPYC).", "r²SCAN relaxation of the glass in the DFT code, 6 runs (132 atoms): 139 to 285 s each on 16 vCPUs (AMD EPYC, Intel Xeon).", "levels of the glass in the DFT code, once with HSE06 and twice with dielectric-dependent PBE0, 6 runs (132 atoms): 309 to 537 s each on 16 vCPUs (AMD EPYC, Intel Xeon).", "melt and quench of the insulator on the channel with PET-MAD, 10 runs (301 atoms): 630 to 2,177 s each on 16 vCPUs (AMD EPYC, Intel Xeon).", "r²SCAN relaxation of the stack in the DFT code, 10 runs (397 atoms): 172 to 303 s each on 16 vCPUs (AMD EPYC, Intel Xeon)."]}